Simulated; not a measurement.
{"material": "amorphous Ge₃₈In₁₀Se₅₂", "family": "infrared chalcogenide glasses", "design": {"base": "Se", "second": "Ge", "second_percent": 38, "third": "In", "third_percent": 10, "fourth": null, "fourth_percent": 0}, "nominal_atomic_percent": {"Ge": 38.0, "In": 10.0, "Se": 52.0}, "method": "A learned potential (a NEP) cooled 6 melts of about 100 atoms (starting temperature 1200 K) at 0.7 K/ps, under 0.3 GPa, and another, PET-MAD, annealed them. r²SCAN+rVV10 then relaxed each glass's atoms and volume at 0 K. The melts were cooled under a load, which was chosen to bring six trial glasses near their measured densities. So fast a quench leaves more disorder than a real glass has, and the composition may really crystallise or unmix. VASP then calculated the cells in r²SCAN+rVV10 at one k-point, without spin. A cell counts as relaxed if no force is over 0.15 eV/Å. A learned potential proposes how the ions follow a strain or a field, and directions in which it slides are pinned. That can leave one cell's modulus a fifth too high. The moduli are Voigt's averages, an upper bound. Neighbours are counted within 0.4 Å of the sum of their covalent radii but not across four-membered rings, and their means are over the atoms. The mean bond length averages each kind of bond's median. The formation energy is from the elements' crystals and molecules, whose runs had their own cutoff and k-meshes, with no correction. The electrons' responses are plain r²SCAN's. The spectrum is of independent electrons on a finer mesh, with the empty bands raised by HSE06's shift. Tauc's line is fitted where α is 100,000 to 400,000 per cm. The index is at 1550 nm, from that spectrum alone. The index leaves out the defects' absorption, below the Tauc gap or under 0.25 eV in r²SCAN. A nearly gapless cell's index can be a fifth from the others'.", "check_against_measurements": {"summary": "Against measurements on chalcogenide films and glasses, this method's mean error, and its root-mean-square error in a change, were: density 3% low and 4% (32 cases, and 1 with no value); Young's modulus 14% low and 20% (32 cases); index 7% high and 11% (18 cases); dielectric constant κ 4% high and 24% (8 cases, and 2 with no value); Tauc gap 22% low and 29% (27 cases). Over amorphous materials of all sorts, they were 1% high and 2% for 50 bond lengths, and 1% high and 13% for 53 coordination numbers. Between like materials the Tauc gap did no better than predicting no change. There were too few cases to judge dielectric constant κ. No formation energy or thermal conductivity was compared.", "properties": {"density": {"bar": "met", "least_change_taken_as_resolved": "10%"}, "Young's modulus": {"bar": "missed, with an error in a change of 20%, against a bar of 13% and 44% for predicting no change", "least_change_taken_as_resolved": "22%"}, "refractive index": {"bar": "missed, with an error in a change of 11%, against a bar of 3.5% and 22% for predicting no change", "least_change_taken_as_resolved": "13%"}, "mean bond length": {"bar": "missed, with an error in a change of 2.7% among films, against a bar of 2% and 22% for predicting no change", "least_change_taken_as_resolved": "4%"}, "mean coordination number": {"bar": "missed, with an error in a change of 13% (15% among films), against a bar of 10% and 69% for predicting no change", "least_change_taken_as_resolved": "17%"}}, "failed": {"Tauc gap, between like materials": "an error in a change of 29%, against a bar of 9% and 24% for predicting no change"}}, "remarks": ["Tauc's line is fitted to the cells' mean r²SCAN spectrum of independent electrons, raised by that much, where α is 100,000 to 400,000 cm⁻¹."], "density_g_per_cm3": {"mean": 5.04, "standard_error": 0.015, "cells": 6}, "youngs_modulus_gpa": {"mean": 33.084, "standard_error": 0.737, "cells": 6}, "refractive_index": {"mean": 3.486, "standard_error": 0.048, "cells": 4}, "static_dielectric_constant": {"mean": 23.482, "standard_error": 0.642, "cells": 4}, "tauc_gap_ev": {"mean": 0.873, "standard_error": 0.067, "cells": 4}, "mean_coordination": {"mean": 3.067, "standard_error": 0.023, "cells": 6}, "mean_bond_length_angstrom": {"mean": 2.547, "standard_error": 0.006, "cells": 6}, "formation_energy_ev_per_atom": {"mean": -0.228, "standard_error": 0.002, "cells": 6}, "reuss_lower_bound_on_youngs_modulus_gpa": 31.028, "neighbours": {"Ge": {"Ge": {"number": 0.912, "median_distance_angstrom": 2.544}, "In": {"number": 0.057, "median_distance_angstrom": 2.749}, "Se": {"number": 2.526, "median_distance_angstrom": 2.475}}, "In": {"Ge": {"number": 0.217, "median_distance_angstrom": 2.749}, "In": {"number": 0.033, "median_distance_angstrom": 2.783}, "Se": {"number": 3.767, "median_distance_angstrom": 2.718}}, "Se": {"Ge": {"number": 1.846, "median_distance_angstrom": 2.475}, "In": {"number": 0.724, "median_distance_angstrom": 2.718}}}, "spectrum": {"note": "Near and below the gap it includes the defect states that so fast a quench leaves.", "photon_energy_ev": [0.4, 0.9, 1.4, 1.9, 2.4, 2.9, 3.4, 3.9], "epsilon_2": [0.0, 0.745, 3.229, 5.531, 7.154, 9.369, 11.084, 12.234]}, "notes_on_the_results": {"remarks": ["HSE06's highest filled and lowest empty levels at Γ, which may be a defect's, lie 0.89, 0.95, 1.17, 0.93 eV apart in the cells. It puts the six levels on each side of the gap 0.36 eV further apart, on average, than r²SCAN does.", "The cells' own indices are 3.588, 3.524, 3.363, 3.465, and those cells' mean density is 5.050 g/cm³."]}, "run_times": ["melt and quench on a learned NEP in LAMMPS, and an anneal on PET-MAD-S 1.6, 6 runs (100 atoms): 767 to 816 s each on 4 vCPUs (Intel Xeon).", "r²SCAN+rVV10 relaxation in VASP, 6 runs (100 atoms): 419 to 1,007 s each on 16 vCPUs (AMD EPYC, Intel Xeon).", "r²SCAN response to a field in VASP, 4 runs (100 atoms): 1,548 to 4,088 s each on 16 vCPUs (AMD EPYC).", "r²SCAN+rVV10 force constants in VASP, 4 runs (100 atoms): 353 to 699 s each on 16 vCPUs (AMD EPYC, Intel Xeon).", "r²SCAN+rVV10 elastic constants in VASP, 6 runs (100 atoms): 676 to 1,007 s each on 16 vCPUs (AMD EPYC, Intel Xeon).", "HSE06 levels in VASP, 4 runs (100 atoms): 145 to 187 s each on 16 vCPUs (AMD EPYC, Intel Xeon).", "r²SCAN optical spectrum in VASP, 4 runs (100 atoms): 354 to 634 s each on 16 vCPUs (AMD EPYC, Intel Xeon)."]}